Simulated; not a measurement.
{"formula": "Ra3(AsO4)2", "space_group": "R-3m", "property": "electric field gradients and quadrupole couplings", "method": {"name": "r²SCAN", "program": "dft", "known_error": "In our tests on 74 crystals, 83 quadrupole couplings of various elements lay typically 10% from the measured ones, and within 25% four times in five, though small ones can be far off."}, "notes": ["The gradients are for atoms at rest. Vzz is the tensor's principal value of largest size. A coupling is the size of eQVzz/h, for the isotope's tabulated quadrupole moment Q (Stone, IAEA, INDC(NDS)-0833, 2021). A site's number counts its element's sites in the structure's order.", "We haven't compared a gradient at Ra1 and Ra2 with measurement, so the known error doesn't cover it.", "The values leave out spin–orbit coupling.", "The remaining notes are on the crystal's structure and ground state.", "Nearly all the compounds of Ra from which the hull is built are copies of like elements' compounds, so a missing competing phase is likelier than usual.", "The gap in r²SCAN is typically 20 to 30% too narrow, by our tests."], "structure": {"cell": {"a": 5.901, "c": 21.883}, "sites": [["Ra", "3a", 0, 0, 0], ["Ra", "6c", 0, 0, 0.2073], ["As", "6c", 0, 0, 0.4074], ["O", "6c", 0, 0, 0.3303], ["O", "18h", 0.1565, 0.8435, 0.5662]], "relaxed_in": "r²SCAN", "starting_structure": "a guess, made by putting other elements into another crystal's structure, with its cell estimated from like compounds, by learned potentials and a fit to DFT's volumes"}, "values": {"sites": {"Ra1": {"Vzz_1e21_V_per_m2": -37.6, "asymmetry": 0.0}, "Ra2": {"Vzz_1e21_V_per_m2": -8.5, "asymmetry": 0.0}, "As": {"Vzz_1e21_V_per_m2": -1.69, "asymmetry": 0.0, "Vzz_axis": "along c (towards a neighbouring O)", "isotope": "75As", "quadrupole_coupling_size_MHz": 12.7, "highest_NQR_line_MHz": 6.35}, "O1": {"Vzz_1e21_V_per_m2": 12.3, "asymmetry": 0.0, "isotope": "17O", "quadrupole_coupling_size_MHz": 7.6, "highest_NQR_line_MHz": 2.28}, "O2": {"Vzz_1e21_V_per_m2": 12.0, "asymmetry": 0.18, "isotope": "17O", "quadrupole_coupling_size_MHz": 7.41, "highest_NQR_line_MHz": 2.21}}}, "ground_state": {"method": "r²SCAN", "program": "dft", "energy_above_hull_meV_per_atom": 0, "magnetic_order": "none"}, "notes_on_the_results": {"notes": ["By Löwdin's projections, As's p orbital along the axis of Vzz holds 0.67 electrons, and the two across it 0.68 each on average. These counts move charge from anions to cations, so they compare only between sites with like neighbours, and to about 0.03 electron. In our tests an imbalance of under 0.2 electron followed the gradient poorly."]}, "run_times": {"this_property": ["r²SCAN single point with electric field gradients (13 atoms, 196 k-points): 29 s on 4 vCPUs (Intel Xeon).", "r²SCAN single point (13 atoms, 196 k-points): 37 s on 4 vCPUs (Intel Xeon).", "Together these used 4.4 vCPU-minutes."]}}